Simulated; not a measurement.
{"formula": "RuV3S6", "space_group": "P6_322", "property": "magnetic moments under pressure", "method": {"name": "r²SCAN, from cells of slightly less and more volume with the shape and atoms relaxed, at 0 K", "program": "dft", "known_error": "In our tests of r²SCAN on three strongly magnetic metals, the net moment's fall with pressure was within 12% of the measured one in two of them, but three times too small in YFe₂, and in 29 crystals whose d ln m/d ln V was 1 or more, another meta-GGA found no magnetic order in half, and typically differed by a factor of two in the rest."}, "notes": ["The remaining notes are on the crystal's structure and ground state.", "Without a U, r²SCAN can turn an insulating sulfide or selenide with moments into a metal, as r²SCAN did GaV₄S₈ in our tests, though most such metals had no gap in HSE06 either.", "r²SCAN can give a metal moments that are too large, or that the real one lacks, and can choose the wrong order."], "caution": "The crystal's structure or ground state is in some doubt; see the notes after the results.", "structure": {"cell": {"a": 5.585, "c": 11.707}, "sites": [["Ru", "2c", "1/3", "2/3", 0.25], ["V", "2a", 0, 0, 0], ["V", "4f", "1/3", "2/3", 0.5018], ["S", "12i", 0.0028, 0.3355, 0.3757]], "relaxed_in": "r²SCAN", "starting_structure": "a guess, made by putting other elements into a known structure and scaling its cell"}, "values": {"log_moment_slope_with_log_volume": 8.69, "hydrostatic_bulk_modulus_GPa": 79.5}, "ground_state": {"method": "r²SCAN", "program": "dft", "energy_above_hull_meV_per_atom": 118, "magnetic_order": "antiferromagnetic", "kind_of_order_is_decided_in_this_method": false}, "notes_on_the_results": {"notes": ["With 2% less and more volume (steps of 0.02 in ln V), and the shape and atoms relaxed, in the same magnetic order, the pressure changes by +1.66 and −1.52 GPa, which is a bulk modulus of 79.5 GPa. Each 1% of volume changes a by 0.33% and c by 0.34%.", "The integral of the spin density's size, which is 0.31 μB per atom, changes by −19.39% when squeezed and by +15.37% when stretched, so d ln m/d ln V is 8.69.", "The remaining notes are on the crystal's structure and ground state.", "The magnetic order is undecided, since the lowest states are too close to rank with confidence.", "In its magnetic order, a distortion shifts atoms by up to 0.02 Å, which is averaged out in the structure that is given."]}, "run_times": {"this_property": ["r²SCAN relaxation in a fixed cell, 6 runs (20 atoms, 375 k-points, spin-polarised): from 44 s (2 steps) to 5.1 min (5 steps) on 16 vCPUs, summing to 18 min."]}}